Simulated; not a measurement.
{"formula": "Rh4AuZn5", "space_group": "P4/mmm", "property": "optical response and colour of a metal", "method": {"name": "r²SCAN", "program": "dft", "known_error": "In our tests on 21 metals, its reflectance near 633 nm missed the measured one by 4 percentage points in the median, but by 19 to 28 in copper, TiN and AuAl₂, and in an earlier test by 38 in VN."}, "notes": ["The spectrum is that of independent particles, without local fields or spin–orbit coupling. The free electrons' damping isn't calculated, but taken as 0.1 eV. The transitions between bands are smeared by 0.1 eV, and their lifetimes, which would smooth peaks and dips, are left out.", "A reflectance is a flat surface's at normal incidence, and the colour is that of its mirror reflection in daylight. They and ε are means over polarisations. The film is free-standing and has that mean ε, and the sunlight is AM1.5G. The sphere is far smaller than the wavelength, and a value for a range is a mean over photon energy.", "The lowest plasmon is taken as the first energy at which ε₁ rises through zero with an ε₂ under 2, or under 5 if that zero is sharp. The strongest peak of energy loss can lie far higher. Over 8 eV ε₁ often grazes zero, so the plasmon can be many eV wide, and another zero could have counted. Its energy hasn't been tested against measurement."], "structure": {"cell": {"a": 3.041, "c": 14.833}, "sites": [["Rh", "2g", 0, 0, 0.2043], ["Rh", "2g", 0, 0, 0.4019], ["Au", "1a", 0, 0, 0], ["Zn", "1d", 0.5, 0.5, 0.5], ["Zn", "2h", 0.5, 0.5, 0.1124], ["Zn", "2h", 0.5, 0.5, 0.3047]], "relaxed_in": "r²SCAN", "starting_structure": "a calculated one from the Alexandria database"}, "values": {"unscreened_plasma_energy_of_free_electrons_eV": 5.8, "least_unscreened_plasma_energy_over_polarisations_eV": 4.96, "polarisation_of_plasmon_and_onset": "across c", "lowest_plasmon_eV": 17.76, "interband_onset_eV": null, "reflectance_percent": {"450 nm": 57, "550 nm": 56, "633 nm": 57, "650 nm": 57}, "permittivity_at_633_nm": {"ε1": -4.0, "ε2": 18}, "interband_ε2": {"0.5 eV": 44, "0.75 eV": 31, "1 eV": 26, "1.25 eV": 17, "1.5 eV": 17, "2 eV": 17, "3 eV": 9.6, "5 eV": 5.6}, "plasmonic_quality_−ε1/ε2_at_633_nm": 0.23, "colour_CIELAB": {"L*": 79, "a*": 0, "b*": 0, "C*": 0}, "sunlight_absorbed_by_an_opaque_piece_percent": 36, "daylight_through_a_10_nm_film_percent": 26, "width_of_hyperbolic_range_eV": 0.0, "absorption_of_a_small_sphere_in_water_um2_per_um3": {"400 to 700 nm": 19, "700 to 1350 nm": 6.2}, "mean_interband_ε2_from_800_to_2500_nm": 25}, "ground_state": {"method": "r²SCAN", "program": "dft", "energy_above_hull_meV_per_atom": 21, "magnetic_order": "none"}, "notes_on_the_results": {"notes": ["The free electrons' plasma energy is 5.80 eV (6.2 across c and 5.0 along c). The plasmon is given for light polarised across c, where the crystal conducts best. That polarisation's ε₁ first rises through zero at 4.20 eV, but with an ε₂ of 5.7 that is too damped to count as a plasmon. The lowest zero that is sharp, or has little loss, is the plasmon at 17.76 eV.", "Up to 8 eV, the mean ε₂ of the transitions between bands has a local peak of 7.5 at 5.5 eV. For light polarised across c, the ε₂ of the transitions between bands is already over 1 at 0.3 eV, the lowest energy that is looked at, so no onset is given. A clear window, in which it stays under 1 just above the plasmon, is looked for only where the plasmon lies under 5 eV.", "Between 0.5 and 5 eV, a small sphere of it in water absorbs with its most prominent peak at 4.52 eV, where its cross-section for each volume is 59 μm² per μm³ and ε is −0.19 + 6.4i for the polarisation that absorbs most. The sphere's plasmon needs ε₁ near −3.5 and a small ε₂.", "From 5.57 eV to 5.91 eV, ε₁ is negative for one polarisation and positive for another, and that is the widest of several such stretches. But to count as hyperbolic it has to be larger in size than ε₂ in both, and no such range is 0.05 eV wide. Within that stretch it comes nearest at 5.73 eV, where ε is 0.51 + 6.8i across c and −0.47 + 6.4i along c."]}, "run_times": {"this_property": ["r²SCAN single point with independent-particle optics (10 atoms, 392 k-points, 139 bands, k·p interpolation between the k-points): 64 s on 4 vCPUs (AMD EPYC)."]}}